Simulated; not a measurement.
{"formula": "BaW16O42(P2O7)2", "space_group": "C2/m", "property": "relaxed structure and formation energy", "method": {"name": "r²SCAN+U (U = 3 eV on W)", "program": "dft", "known_error": "On oxides and halides with a U in our tests, it missed measured formation enthalpies by 0.03 eV per atom and volumes by 1% on average. Its competing phases and elements may have used any of our builds. Put on one zero, their energies agreed within 0.13 meV per atom in nine of ten, but about one magnetic run in fifty ended in another state."}, "notes": ["The values with spin–orbit coupling rest on a further run, with no atom moved. All the others leave it out.", "The hull is built from a list of measured and predicted phases of these elements, in the same method. Most of those were relaxed by a learned potential and then loosely by DFT, which in a few left the potential's cell as it was.", "The energies of the metals with a U, and of O₂, F₂ and Cl₂, each have a shift that is fitted to measured formation enthalpies.", "The states at the Fermi level are averaged over about 0.1 eV.", "A label such as W1 counts that element's sites, in the structure's order.", "The formation energy is relative to bcc Ba, W's fitted energy, black P (measured enthalpies usually start from red P or else from white P, which lies higher) and O₂'s fitted energy.", "The formation energy isn't corrected for spin–orbit coupling."], "caution": "Some of these results are doubtful; see the notes after them.", "values": {"formation_energy_eV_per_atom": -2.296, "energy_above_hull_meV_per_atom": 5, "band_gap_eV": 0.0, "states_at_fermi_level_per_eV_per_atom": 0.11, "unenhanced_sommerfeld_coefficient_mJ_per_K2_per_mol_of_atoms": 0.25, "density_g_per_cm3": 6.47, "volume_Å3_per_atom": 13.66, "magnetic_order": "none", "band_gap_with_spin_orbit_eV": 0.0, "states_at_fermi_level_with_spin_orbit_per_eV_per_atom": 0.11, "dimensions_of_bonding": 3, "is_polar": false, "nearest_neighbours_Å": {"P–O": 1.49, "W–O": 1.77, "Ba–O": 2.74}, "neighbours": {"Ba": "8 O (4 at 2.74 and 4 at 2.92 Å) [6 more O at 3.64 to 3.71 Å]", "W1, W2, W3 and W4": "6 O at 1.77 to 2.17 Å [WO₆ octahedron, uneven bonds, angles 81 to 99°]", "P": "4 O at 1.49 to 1.58 Å", "O1, O2, O3, O4, O5, O7, O9, O10, O11 and O15": "2 W at 1.83 to 1.95 Å (158 to 180° apart)", "O6": "2 P at 1.58 Å (147° apart)", "O8": "2 W at 1.92 Å (150° apart)", "O12, O13, O16 and O19": "2 W (1 at 1.77 to 1.79 and 1 at 2.02 to 2.08 Å) (164 to 171° apart)", "O14 and O17": "1 P at 1.52 to 1.53 Å, 1 W at 2.13 to 2.17 Å (P–O–W 139°) and 1 Ba at 2.74 to 2.92 Å", "O18": "1 P at 1.49 Å and 1 W at 2.09 Å (P–O–W 169°)"}, "shortest_distances_of_other_pairs_Å": {"W–W": 3.71}, "lowest_mixture_of_other_formulas": [{"formula": "W3O7(PO4)", "space_group": "P2_12_12_1", "share_of_atoms": 0.584, "formation_energy_eV_per_atom": -2.272, "structure_is_from": "the Materials Project"}, {"formula": "W17O47", "space_group": "P2/m", "share_of_atoms": 0.312, "formation_energy_eV_per_atom": -2.182, "structure_is_from": "the Materials Project"}, {"formula": "Ba2P2O7", "space_group": "Pnma", "share_of_atoms": 0.071, "formation_energy_eV_per_atom": -3.112, "structure_is_from": "the Materials Project"}, {"formula": "WO3", "space_group": "Pbcn", "share_of_atoms": 0.033, "formation_energy_eV_per_atom": -2.2, "structure_is_from": "the Materials Project"}], "energy_above_that_mixture_meV_per_atom": 5}, "measured": ["Measured at an unlisted temperature: a = 17.061 Å, b = 7.480 Å, c = 17.910 Å and β = 114.74° (Lamire et al., Journal of Solid State Chemistry, 1987; COD 1001724). The relaxed volume is 1.3% larger. In the measured cell, the relaxed fractional coordinates put every atom within 0.26 Å of its measured place.", "Measured: volume 13.48 Å³/atom (diffraction)."], "structure": {"cell": {"a": 17.152, "b": 7.515, "c": 17.955, "beta": 114.68}, "sites": [["Ba", "2a", 0, 0, 0], ["W", "8j", 0.1032, 0.2535, 0.8566], ["W", "8j", 0.1129, 0.2492, 0.6499], ["W", "8j", 0.1293, 0.2491, 0.4494], ["W", "8j", 0.1423, 0.2507, 0.2436], ["P", "8j", 0.1698, 0.2982, 0.0642], ["O", "4f", 0.25, 0.25, 0.5], ["O", "4i", 0.1001, 0, 0.8569], ["O", "4i", 0.1223, 0, 0.2335], ["O", "4i", 0.1254, 0, 0.6677], ["O", "4i", 0.1288, 0, 0.437], ["O", "4i", 0.358, 0, 0.9417], ["O", "4i", 0.3597, 0, 0.7778], ["O", "4i", 0.373, 0, 0.1162], ["O", "4i", 0.375, 0, 0.5477], ["O", "4i", 0.3829, 0, 0.353], ["O", "8j", 0.0043, 0.2431, 0.3972], ["O", "8j", 0.0102, 0.2709, 0.1766], ["O", "8j", 0.108, 0.2714, 0.76], ["O", "8j", 0.1168, 0.2205, 0.9791], ["O", "8j", 0.1244, 0.2296, 0.552], ["O", "8j", 0.1309, 0.2712, 0.3377], ["O", "8j", 0.1365, 0.2123, 0.1217], ["O", "8j", 0.2357, 0.2147, 0.9112], ["O", "8j", 0.243, 0.2632, 0.7133]], "relaxed_in": "r²SCAN+U (U = 3 eV on W)", "before_relaxation": {"source": "a measured one from the Crystallography Open Database", "space_group": "C2/m", "cell": {"a": 17.061, "b": 7.48, "c": 17.91, "beta": 114.74}, "sites": [["Ba", "2a", 0, 0, 0], ["W", "8j", 0.1027, 0.2523, 0.8571], ["W", "8j", 0.1127, 0.2491, 0.6492], ["W", "8j", 0.1294, 0.2495, 0.4481], ["W", "8j", 0.143, 0.2509, 0.2425], ["P", "8j", 0.1739, 0.298, 0.0654], ["O", "4f", 0.25, 0.25, 0.5], ["O", "4i", 0.102, 0, 0.862], ["O", "4i", 0.117, 0, 0.221], ["O", "4i", 0.131, 0, 0.669], ["O", "4i", 0.139, 0, 0.445], ["O", "4i", 0.342, 0, 0.932], ["O", "4i", 0.357, 0, 0.771], ["O", "4i", 0.374, 0, 0.118], ["O", "4i", 0.381, 0, 0.556], ["O", "4i", 0.39, 0, 0.35], ["O", "8j", 0.005, 0.219, 0.397], ["O", "8j", 0.01, 0.272, 0.174], ["O", "8j", 0.1063, 0.27, 0.7605], ["O", "8j", 0.1151, 0.224, 0.9791], ["O", "8j", 0.1247, 0.233, 0.5525], ["O", "8j", 0.13, 0.266, 0.3362], ["O", "8j", 0.138, 0.215, 0.1228], ["O", "8j", 0.236, 0.216, 0.913], ["O", "8j", 0.243, 0.277, 0.7152]]}}, "notes_on_the_results": {"notes": ["DFT reaches this structure both by itself and after a learned potential has taken the relaxation's first steps. No distortion of lower symmetry was looked for, except any that an order of spins or orbitals brings, so the crystal may be unstable against one.", "Through its 8 O, Ba shares edges with 4 P, and corners with 8 W. Through its 6 O, W1 shares corners with 1 Ba, 4 W (W–O–W 150 to 177°) and 2 P. Through their 6 O, W2 and W3 each share corners with 6 W (W–O–W 162 to 180°). Through its 6 O, W4 shares corners with 1 Ba, 5 W (W–O–W 158 to 170°) and 1 P. Through its 4 O, P shares an edge with 1 Ba, and corners with 3 W and 1 P (P–O–P 147°).", "No other structure of this formula was found to lie lower.", "The relaxed crystal is itself among the listed phases, one from the Materials Project, and the Materials Project or the COD lists a sample in its space group.", "No lower state came from starting with parallel or opposed spins.", "Occupations of the d shells' natural orbitals, out of 1 for each spin, with U = 3 eV on W: W1, 0.38, 0.37 × 2, 0.36, 0.32 in both spins; W2, 0.40 × 2, 0.37, 0.35, 0.33 in both spins; W3, 0.43, 0.38, 0.36, 0.34 × 2 in both spins; W4, 0.38, 0.37 × 2, 0.35, 0.32 in both spins.", "Its Fermi level lies about 0.7 eV above a gap of about 1.6 eV, with 6 electrons between them for every 77 atoms.", "The crystal comes out as a metal with its U, which suits insulators: a U favours moments, and an order of charges or orbitals that would open a gap can be missed."]}, "run_times": {"relaxation_and_ground_state": ["The learned potential PET-MAD, first guess at the structure, which DFT may not use (77 atoms): 40 s on 4 vCPUs (AMD EPYC).", "r²SCAN+U single point, 25 runs: from 12 s (77 atoms, 24 k-points, light settings) to 5.3 min (154 atoms, 12 k-points, spin-polarised, light settings) on 16 vCPUs, summing to 36 min.", "r²SCAN+U relaxation, 2 runs (77 atoms): 86 s (50 k-points, 8 steps) and 88 s (25 k-points, 7 steps) on 16 vCPUs.", "r²SCAN+U single point with band energies (77 atoms, 108 k-points, bands at 97 k-points): 2.4 min on 16 vCPUs (Intel Xeon).", "r²SCAN+U single point with density of states (77 atoms, 25 k-points, 200-point k-mesh for the density of states): 54 s on 16 vCPUs (AMD EPYC).", "r²SCAN+U+SOC single point with density of states (77 atoms, 25 k-points, 200-point k-mesh for the density of states): 8.6 min on 16 vCPUs (Intel Xeon).", "Together these used 14 vCPU-hours."]}}